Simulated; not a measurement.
{"formula": "Ba2PaO4", "space_group": "Pbam", "property": "band gap", "method": {"name": "HSE06, without phonons or spin–orbit coupling", "program": "dft", "known_error": "We have no test on such magnets, and in our tests on 44 magnetic insulators of 3d metals HSE06 missed the measured gap by 0.7 eV on average."}, "notes": ["Spin–orbit coupling, which is left out, splits the 5f bands of protactinium, and may change this gap markedly.", "HSE06 with spin–orbit coupling isn't set up here for magnets.", "The remaining notes are on the crystal's structure and ground state.", "Few compounds of Pa have been made, so a missing competing phase is likelier than usual.", "r²SCAN can give a metal moments that are too large, or that the real one lacks, and can choose the wrong order."], "caution": "The crystal's structure or ground state is in some doubt; see the notes after the results.", "structure": {"cell": {"a": 6.627, "b": 10.634, "c": 3.703}, "sites": [["Ba", "4g", 0.0516, 0.3267, 0], ["Pa", "2b", 0, 0, 0.5], ["O", "4g", 0.1784, 0.0636, 0], ["O", "4h", 0.1431, 0.821, 0.5]], "relaxed_in": "r²SCAN", "starting_structure": "a calculated one from the Alexandria database"}, "values": {"band_gap_eV": 0.34, "gap_type": "direct", "valence_top_at": "Γ", "conduction_bottom_at": "Γ", "least_direct_gap_eV": 0.34, "band_gap_with_spin_orbit_eV": null, "sizes_of_the_largest_moments_within_atomic_spheres_μB": {"Pa": 0.13}}, "ground_state": {"method": "r²SCAN", "program": "dft", "energy_above_hull_meV_per_atom": 0, "band_gap_eV": 0.0, "band_gap_with_spin_orbit_eV": 0.0, "magnetic_order": "ferromagnetic", "kind_of_order_is_decided_in_this_method": false}, "notes_on_the_results": {"notes": ["Both edges belong to the majority spin.", "The remaining notes are on the crystal's structure and ground state.", "The magnetic order is undecided, since the lowest states are too close to rank with confidence.", "r²SCAN puts the filled 5f levels of protactinium too high and the empty ones too low, which can close a gap, and then makes its magnetic order unreliable. Such salts are usually insulators, so the real crystal may well have a gap."]}, "run_times": {"this_property": ["HSE06 single point with band energies, 2 runs (14 atoms, 72 k-points, spin-polarised): 3.8 min (bands at 4 k-points) and 5.7 min (bands at 8 k-points) on 16 vCPUs (AMD EPYC).", "PBEsol+U single point (14 atoms, 18 k-points, spin-polarised): 18 s on 4 vCPUs (Intel Xeon 6975P-C).", "HSE06 single point (14 atoms, 72 k-points, spin-polarised): 1.9 min on 16 vCPUs (AMD EPYC).", "Together these used 3.1 vCPU-hours."]}}